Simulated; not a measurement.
{"formula": "Li2Mo2O5(SeO3)2", "space_group": "Pmn2_1", "property": "relaxed structure and ground state", "method": {"name": "PBE", "program": "dft", "in_general": "The crystal is relaxed with density functional theory in a plane-wave PAW code, using PBE, a GGA functional, with spin. DFT starts from a learned potential's guess (PET-MAD or PET-OMat) where that lies near the starting structure, and from the starting structure too where the guess goes far. A few collinear magnetic orders are tried wherever a moment survives, and the relaxation keeps the starting symmetry unless such an order lowers it. All this is at 0 K, for perfectly ordered crystals, without zero-point energy, spin–orbit coupling, a Hubbard U or long-range dispersion forces."}, "structure": {"cell": {"a": 8.416, "b": 17.018, "c": 19.652}, "sites": [["Li", "2a", 0, 0.0056, 0], ["Li", "2a", 0, 0.0149, 0.4851], ["Li", "2a", 0, 0.493, 0.2545], ["Li", "2a", 0, 0.4983, 0.7308], ["Li", "4b", 0.2303, 0.3377, 0.4928], ["Li", "4b", 0.2312, 0.1637, 0.2408], ["Li", "4b", 0.2327, 0.6726, 0.4883], ["Li", "4b", 0.2314, 0.8356, 0.2441], ["Mo", "4b", 0.2007, 0.8615, 0.5717], ["Mo", "4b", 0.2017, 0.8429, 0.0619], ["Mo", "4b", 0.2029, 0.0022, 0.8444], ["Mo", "4b", 0.2035, 0.6487, 0.8163], ["Mo", "4b", 0.2055, 0.4901, 0.0943], ["Mo", "4b", 0.2058, 0.3502, 0.8141], ["Se", "2a", 0, 0.0101, 0.2237], ["Se", "2a", 0, 0.1704, 0.8772], ["Se", "2a", 0, 0.2392, 0.3891], ["Se", "2a", 0, 0.2615, 0.635], ["Se", "2a", 0, 0.2636, 0.115], ["Se", "2a", 0, 0.4622, 0.9271], ["Se", "2a", 0, 0.5204, 0.4709], ["Se", "2a", 0, 0.6569, 0.1209], ["Se", "2a", 0, 0.7074, 0.6781], ["Se", "2a", 0, 0.7791, 0.367], ["Se", "2a", 0, 0.7994, 0.9198], ["Se", "2a", 0, 0.9823, 0.6776], ["O", "2a", 0, 0.0045, 0.7634], ["O", "2a", 0, 0.0075, 0.8942], ["O", "2a", 0, 0.1021, 0.2508], ["O", "2a", 0, 0.1817, 0.6814], ["O", "2a", 0, 0.2664, 0.8487], ["O", "2a", 0, 0.2722, 0.0321], ["O", "2a", 0, 0.3136, 0.4434], ["O", "2a", 0, 0.4003, 0.7932], ["O", "2a", 0, 0.4796, 0.0134], ["O", "2a", 0, 0.494, 0.1415], ["O", "2a", 0, 0.6019, 0.7866], ["O", "2a", 0, 0.6141, 0.4932], ["O", "2a", 0, 0.7263, 0.8596], ["O", "2a", 0, 0.7515, 0.0907], ["O", "2a", 0, 0.7878, 0.6251], ["O", "2a", 0, 0.801, 0.2851], ["O", "2a", 0, 0.8905, 0.0329], ["O", "2a", 0, 0.914, 0.5512], ["O", "4b", 0.1557, 0.194, 0.1344], ["O", "4b", 0.1559, 0.2477, 0.5731], ["O", "4b", 0.1563, 0.2589, 0.3302], ["O", "4b", 0.1575, 0.7295, 0.7318], ["O", "4b", 0.157, 0.4754, 0.518], ["O", "4b", 0.1565, 0.6148, 0.0761], ["O", "4b", 0.1583, 0.963, 0.269], ["O", "4b", 0.1596, 0.398, 0.9182], ["O", "4b", 0.1597, 0.7105, 0.3778], ["O", "4b", 0.1606, 0.1312, 0.833], ["O", "4b", 0.1631, 0.9192, 0.6718], ["O", "4b", 0.1634, 0.7722, 0.9695], ["O", "4b", 0.1713, 0.9863, 0.4124], ["O", "4b", 0.1708, 0.0904, 0.5257], ["O", "4b", 0.172, 0.4112, 0.2705], ["O", "4b", 0.1721, 0.0684, 0.0399], ["O", "4b", 0.1716, 0.573, 0.2933], ["O", "4b", 0.174, 0.4921, 0.6634], ["O", "4b", 0.1978, 0.8686, 0.1469], ["O", "4b", 0.1991, 0.7889, 0.5103], ["O", "4b", 0.2151, 0.9031, 0.8267], ["O", "4b", 0.2193, 0.6132, 0.8984], ["O", "4b", 0.2319, 0.2872, 0.746], ["O", "4b", 0.2336, 0.3907, 0.0799]], "relaxed_in": "PBE", "starting_structure": "a measured one from the Crystallography Open Database", "before_relaxation": {"space_group": "Pmn2_1", "cell": {"a": 8.269, "b": 16.655, "c": 19.232}, "sites": [["Li", "2a", 0, 0.0016, 0], ["Li", "2a", 0, 0.0117, 0.4862], ["Li", "2a", 0, 0.4912, 0.2506], ["Li", "2a", 0, 0.4953, 0.7346], ["Li", "4b", 0.216, 0.3392, 0.4954], ["Li", "4b", 0.223, 0.1666, 0.2443], ["Li", "4b", 0.234, 0.6741, 0.4864], ["Li", "4b", 0.235, 0.838, 0.2448], ["Mo", "4b", 0.2011, 0.8625, 0.5733], ["Mo", "4b", 0.2022, 0.8428, 0.0637], ["Mo", "4b", 0.2037, 0.0024, 0.8477], ["Mo", "4b", 0.2042, 0.6478, 0.8172], ["Mo", "4b", 0.2061, 0.4896, 0.0961], ["Mo", "4b", 0.2066, 0.3508, 0.8149], ["Se", "2a", 0, 0.0107, 0.2245], ["Se", "2a", 0, 0.1726, 0.8814], ["Se", "2a", 0, 0.2366, 0.3904], ["Se", "2a", 0, 0.2642, 0.6385], ["Se", "2a", 0, 0.2661, 0.1167], ["Se", "2a", 0, 0.4655, 0.9284], ["Se", "2a", 0, 0.5183, 0.4701], ["Se", "2a", 0, 0.6584, 0.1257], ["Se", "2a", 0, 0.7058, 0.6767], ["Se", "2a", 0, 0.7807, 0.3693], ["Se", "2a", 0, 0.7983, 0.9206], ["Se", "2a", 0, 0.9834, 0.6806], ["O", "2a", 0, 0.0039, 0.7673], ["O", "2a", 0, 0.0078, 0.8986], ["O", "2a", 0, 0.1024, 0.2551], ["O", "2a", 0, 0.1826, 0.6853], ["O", "2a", 0, 0.2693, 0.8493], ["O", "2a", 0, 0.274, 0.0322], ["O", "2a", 0, 0.3126, 0.4442], ["O", "2a", 0, 0.4021, 0.7925], ["O", "2a", 0, 0.4801, 0.0161], ["O", "2a", 0, 0.4916, 0.1455], ["O", "2a", 0, 0.5989, 0.7867], ["O", "2a", 0, 0.613, 0.4939], ["O", "2a", 0, 0.7242, 0.8604], ["O", "2a", 0, 0.7544, 0.0942], ["O", "2a", 0, 0.7878, 0.6239], ["O", "2a", 0, 0.8003, 0.2857], ["O", "2a", 0, 0.8915, 0.0326], ["O", "2a", 0, 0.9177, 0.5523], ["O", "4b", 0.1546, 0.1971, 0.1355], ["O", "4b", 0.1548, 0.2505, 0.578], ["O", "4b", 0.1555, 0.2572, 0.3317], ["O", "4b", 0.1561, 0.7279, 0.7305], ["O", "4b", 0.1567, 0.4736, 0.5182], ["O", "4b", 0.1572, 0.616, 0.0809], ["O", "4b", 0.157, 0.9625, 0.2691], ["O", "4b", 0.159, 0.4019, 0.92], ["O", "4b", 0.1586, 0.7119, 0.3798], ["O", "4b", 0.1604, 0.1331, 0.8372], ["O", "4b", 0.1613, 0.92, 0.6756], ["O", "4b", 0.162, 0.7701, 0.9706], ["O", "4b", 0.1678, 0.9822, 0.4151], ["O", "4b", 0.1704, 0.0925, 0.5247], ["O", "4b", 0.1696, 0.4099, 0.2693], ["O", "4b", 0.1714, 0.065, 0.0435], ["O", "4b", 0.1712, 0.5716, 0.2944], ["O", "4b", 0.172, 0.4907, 0.6656], ["O", "4b", 0.1996, 0.873, 0.1486], ["O", "4b", 0.2009, 0.7931, 0.5076], ["O", "4b", 0.217, 0.902, 0.8334], ["O", "4b", 0.2223, 0.6094, 0.8992], ["O", "4b", 0.2358, 0.2891, 0.7452], ["O", "4b", 0.2369, 0.3889, 0.0828]]}}, "values": {"volume_Å3_per_atom": 13.8, "density_g_per_cm3": 3.82, "formation_energy_eV_per_atom": -1.616, "band_gap_eV": 2.35, "least_direct_gap_eV": 2.37, "magnetic_order": "none"}, "measured": ["The calculation began from the structure of COD 4330274 (Inorganic Chemistry, 2012, doi:10.1021/ic301334c)."], "notes_on_the_results": {"notes": ["Relaxed Li₂Mo₂O₅(SeO₃)₂: space group Pmn2_1, 204 atoms in the primitive cell, 13.80 Å³ per atom, 3.82 g/cm³", "Neighbours: Li1 and Li4 have 4 O at 1.96 to 2.08 Å [LiO₄ tetrahedron, angles 95 to 114°]. Li2 and Li3 have 5 O at 2.03 to 2.22 Å [LiO₅ square pyramid]. Li5, Li6 and Li7 have 6 O at 2.04 to 2.58 Å. Li8 has 6 O (5 at 2.01 to 2.31 and 1 at 2.59 Å). Mo1, Mo2, Mo3 and Mo6 have 6 O (2 at 1.71 to 1.73, 2 at 1.95 to 1.98 and 2 at 2.20 to 2.37 Å, the nearest two 102 to 104° apart) [MoO₆ octahedron, uneven bonds, angles 71 to 104°]. Mo4 and Mo5 have 6 O (2 at 1.72 to 1.73 and 4 at 1.96 to 2.36 Å, the nearest two 103 to 104° apart) [MoO₆ octahedron, uneven bonds, angles 71 to 104°]. Se1, Se2, Se3, Se4, Se5, Se6, Se7, Se8, Se9, Se10, Se11 and Se12 have 3 O at 1.64 to 1.81 Å [SeO₃ trigonal pyramid]. O1, O5, O9, O13, O14 and O15 have 1 Se at 1.72 to 1.73 Å and 2 Mo at 2.32 to 2.37 Å. O2, O8, O10, O11, O17 and O18 have 2 Mo at 1.95 to 1.98 Å and 1 Li at 2.06 to 2.22 Å. O3, O7, O12 and O16 have 1 Se at 1.65 to 1.66 Å and 2 Li at 2.19 to 2.22 Å. O4 and O6 have 1 Se at 1.64 Å and 2 Li at 2.58 to 2.59 Å. O19, O20, O21, O23, O25 and O27 have 1 Se at 1.78 to 1.81 Å, 1 Mo at 1.97 to 1.99 Å (Se–O–Mo 128 to 134°) and 1 Li at 2.25 to 2.47 Å. O22, O24, O26, O28, O29 and O30 have 1 Se at 1.74 to 1.75 Å, 1 Li at 2.04 to 2.15 Å and 1 Mo at 2.19 to 2.24 Å. O31, O32, O33, O34, O35, O36, O37, O38, O39, O40, O41 and O42 have 1 Mo at 1.71 to 1.73 Å and 1 Li at 1.96 to 2.13 Å. The shortest Mo–Mo distance is 3.38 Å, Li–Mo 3.40 Å and Li–Li 3.88 Å.", "Formation energy: −1.616 eV per atom, from bcc Li (space group Im-3m), bcc Mo (space group Im-3m), trigonal Se (space group P3_121) and O₂ molecules.", "Magnetism: no moments survive from a start with parallel spins.", "Band gap (PBE): 2.35 eV, indirect, from Γ to the zone-boundary point k = (0.5, 0.5, 0). The least direct gap is 2.37 eV, at the zone-boundary point k = (0.5, 0.5, 0). Here k is in the reciprocal axes of the conventional cell."]}, "run_times": {"this_calculation": ["The learned potential PET-MAD, first guess at the structure, which DFT may not use (204 atoms): 54 s on 4 vCPUs (Intel Xeon).", "PBE single point, 2 runs (204 atoms): 1.8 min (4 k-points, spin-polarised) and 3.2 min (16 k-points) on 16 vCPUs (AMD EPYC).", "PBE relaxation (204 atoms, 4 k-points, 10 steps): 5.7 min on 16 vCPUs (AMD EPYC).", "PBE single point with band energies, 2 runs (204 atoms, 4 k-points): 3.8 min (bands at 15 k-points) and 7.0 min (bands at 21 k-points) on 16 vCPUs (AMD EPYC).", "Together these used 5.8 vCPU-hours."]}}